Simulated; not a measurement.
{"formula": "In6SbO12", "space_group": "R-3", "property": "surface energy and work function", "of": {"face": "(2 1 -3 4)", "termination": "InO3, with In4SbO6 at 0.29 Å beneath it as cut"}, "method": {"name": "r²SCAN on a slab", "program": "dft", "known_error": "In our r²SCAN tests on four faces of Fe and Ni, work functions were 0.25 to 1.0 eV too low, and Fe's mean surface energy matched measurement; other magnets' are untested."}, "notes": ["The slab was started in the crystal's magnetic order, and no other was tried at the face.", "The surface stress is rough: in our test on one face of a metal, it went from 0.8 to 1.9 N/m with the mesh and the thickness.", "The cut breaks 17.1 In–O (2.10 to 2.59 Å) and 1.6 Sb–O (1.99 Å) bonds per nm², for the two new faces together.", "The slab is bare and stoichiometric. A learned potential (PET-OMat) chose its cut and starting positions, from which r²SCAN relaxed it. A reconstruction may have been missed, and no other thickness was tried.", "The values leave out spin–orbit coupling.", "The remaining notes are on the crystal's structure and ground state.", "r²SCAN can give a metal moments that are too large, or that the real one lacks, and can choose the wrong order."], "caution": "The crystal's structure or ground state is in some doubt; see the notes after the results.", "values": {"surface_energy_J_per_m2": 1.16, "work_function_eV": 6.54, "tensile_surface_stress_averaged_over_directions_N_per_m": 1.6, "outer_atoms_move_out_from_slab_middle_A": {"In": -0.19, "O": {"least": -0.02, "greatest": 0.35}}}, "structure": {"cell": {"a": 9.501, "c": 8.965}, "sites": [["In", "18f", 0.0416, 0.2552, 0.6491], ["Sb", "3a", 0, 0, 0], ["O", "18f", 0.0271, 0.2195, 0.3969], ["O", "18f", 0.0312, 0.1926, 0.885]], "relaxed_in": "r²SCAN", "starting_structure": "a calculated one from the Alexandria database", "slab": {"atoms": 114, "thickness_A": 10.9, "surface_cell": {"a": 6.25, "b": 20.66, "gamma": 95.4}}}, "ground_state": {"method": "r²SCAN", "program": "dft", "energy_above_hull_meV_per_atom": 68, "magnetic_order": "ferromagnetic"}, "notes_on_the_results": {"notes": ["Another cut of this face gives 1.22 J/m².", "The remaining notes are on the crystal's structure and ground state.", "The ground state's Fermi level lies about 0.1 eV below a gap of about 1.9 eV, with 1 hole between them for every 19 atoms. The crystal's carriers and moments are those of holes in its anions' p bands. A functional without exact exchange spreads such holes too far, and so can a hybrid on the same symmetric structure. A real crystal would probably trap them, on single anions or in bonds between two, and not be a magnetic metal."]}, "run_times": {"this_property": ["The learned potential PET-OMat, first guess at the structure, which DFT may not use (19 atoms): 8 s on 4 vCPUs (Intel Xeon).", "The learned potential PET-OMat, screening and relaxations of candidate slabs, 6 runs: from 9 s (at most 96 atoms) to 4.3 min (at most 96 atoms, 12 faces) on 16 vCPUs (Intel Xeon), summing to 11 min.", "r²SCAN relaxation in a fixed cell, 4 runs (spin-polarised, cell with vacuum): from 56 s (76 atoms, 16 k-points, 9 steps) to 22 min (114 atoms, 12 k-points, 8 steps) on 16 vCPUs, summing to 46 min.", "r²SCAN single point, 7 runs (spin-polarised): from 70 s (19 atoms, 792 k-points) to 19 min (114 atoms, 27 k-points, cell with vacuum) on 16 vCPUs, summing to 39 min.", "r²SCAN single point with band energies, 2 runs (spin-polarised, cell with vacuum): 1.9 min (76 atoms, 36 k-points, bands at 6 k-points) and 6.2 min (114 atoms, 28 k-points, bands at 17 k-points) on 16 vCPUs.", "Together these used 28 vCPU-hours.", "These runs were for 4 cuts of its faces together."]}}